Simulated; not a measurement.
{"material": "amorphous Sb₁₆Se₄₉S₃₀Te₅", "family": "selector and phase-change alloys", "design": {"base": "Se", "second": "Sb", "second_percent": 16, "third": "S", "third_percent": 30, "fourth": "Te", "fourth_percent": 5}, "nominal_atomic_percent": {"S": 30.0, "Sb": 16.0, "Se": 49.0, "Te": 5.0}, "method": "One cell of this glass. A learned potential (a NEP) made a melt of about 100 atoms at 1400 K. The DFT code then cooled it on r²SCAN+rVV10's own forces, from 1200 to 300 K at 14 K/ps under 0.3 GPa, at Γ, with large-core PAW datasets, a cutoff of 300 eV, a smearing of 0.15 eV, steps of 7 fs and a loose convergence of the electrons. It then relaxed the atoms and the volume at 0 K, with its usual datasets. One cell's values scatter about the glass's. The load was chosen to bring six trial glasses near their measured densities when a learned potential cooled them. So fast a quench leaves more disorder than a real glass has, and the composition may really crystallise or unmix. The DFT code calculated the cells in r²SCAN+rVV10 at Γ, without spin. A cell counts as relaxed if no force is over 0.15 eV/Å. A learned potential proposes how the ions follow a strain or a field, and directions in which it slides are pinned. That can leave one cell's modulus a fifth too high. The moduli are Voigt's averages, an upper bound. Neighbours are counted within 0.4 Å of the sum of their covalent radii but not across four-membered rings, and their means are over the atoms. The mean bond length averages each kind of bond's median. The formation energy is from the elements' crystals, in the same build and at the same cutoff but on their own k-meshes, with no correction. The electrons' responses are plain r²SCAN's. ε∞ and the Born charges are by perturbation theory, on a shifted 2×2×2 mesh. The spectrum is the DFT code's, of independent electrons on a 2×2×2 mesh, with the empty bands raised by HSE06's shift. Tauc's line is fitted where α is 100,000 to 400,000 per cm. The index is at 1550 nm, from that spectrum alone. The index leaves out the defects' absorption, below the Tauc gap or under 0.25 eV in r²SCAN. From that cut up to the foot of the range of Tauc's fit, or to 0.2 eV above the cut if that is higher, ε₂ is capped by a curve of Tauc's form, (1 − cut/E)², which is scaled to meet the spectrum there, so that ε₂ falls to zero with no step. That shape is a choice. The cut, and the share of ε₂ that the cap keeps, are the whole glass's. A nearly gapless cell's index can be a fifth from the others'. In plain r²SCAN this cell's gap is 1.07 eV at Γ, but 0.98 eV on the spectrum's mesh, so a gap at Γ overstates its band gap.", "check_against_measurements": "None of these values has been checked against measurements.", "atoms_in_the_cell": {"S": 30, "Sb": 16, "Se": 49, "Te": 5}, "density_g_per_cm3": 4.002, "youngs_modulus_gpa": null, "mean_coordination": 2.18, "mean_bond_length_angstrom": 2.414, "formation_energy_ev_per_atom": -0.016, "static_dielectric_constant": 11.1, "refractive_index": 2.669, "tauc_gap_ev": 1.578, "bulk_modulus_gpa": null, "shear_modulus_gpa": null, "electronic_dielectric_constant": 7.332, "hse06_gap_between_levels_at_gamma_ev": 1.5, "failures": [], "structure_relaxed_by_dft": {"cubic_cell_side_angstrom": 14.546, "positions_angstrom": {"S": [[7.645, 0.58, 11.089], [1.997, 0.038, 0.835], [4.996, 0.476, 13.484], [0.08, 13.711, 10.461], [7.455, 0.196, 4.309], [4.022, 6.34, 12.091], [7.51, 6.935, 8.156], [6.993, 5.804, 13.877], [6.544, 11.235, 13.895], [11.006, 1.126, 4.958], [14.155, 2.551, 8.401], [3.958, 7.912, 13.414], [9.5, 0.277, 7.823], [13.841, 3.217, 12.268], [4.428, 7.127, 10.251], [12.344, 2.208, 7.666], [14.01, 6.137, 9.98], [11.766, 11.882, 10.958], [5.914, 4.171, 9.718], [2.325, 4.511, 8.875], [7.164, 11.058, 2.248], [12.284, 11.568, 14.403], [10.108, 12.991, 2.61], [2.514, 9.629, 6.563], [13.833, 11.312, 7.891], [13.014, 12.75, 4.791], [9.42, 8.976, 13.905], [2.976, 3.716, 4.773], [11.826, 5.565, 1.727], [6.417, 9.044, 5.153]], "Sb": [[5.732, 10.08, 7.278], [1.376, 11.694, 11.053], [1.011, 2.165, 5.076], [8.03, 2.093, 8.782], [2.492, 12.073, 6.929], [9.524, 0.79, 2.962], [0.829, 5.115, 11.785], [6.139, 7.922, 0.222], [7.077, 1.65, 13.341], [8.504, 11.882, 4.111], [5.223, 0.393, 10.555], [4.419, 4.055, 7.652], [1.209, 6.618, 8.324], [6.919, 6.723, 5.747], [6.248, 13.07, 0.914], [8.11, 6.37, 11.772]], "Se": [[12.033, 0.568, 0.081], [11.363, 0.508, 8.923], [2.363, 0.016, 4.386], [3.307, 9.635, 1.456], [3.956, 10.839, 3.359], [9.736, 5.744, 0.976], [9.704, 7.199, 8.244], [13.493, 11.21, 3.345], [9.121, 7.9, 1.51], [14.443, 10.024, 9.632], [1.608, 0.728, 10.905], [4.863, 4.437, 1.692], [9.995, 9.725, 4.504], [11.55, 4.346, 3.552], [12.921, 6.524, 6.318], [10.549, 4.98, 8.427], [7.871, 3.515, 6.22], [8.284, 10.674, 7.341], [9.166, 3.991, 11.815], [4.727, 2.972, 11.142], [11.11, 4.717, 10.678], [5.982, 0.743, 8.013], [6.489, 9.6, 10.888], [2.758, 12.86, 14.191], [12.993, 10.696, 12.57], [8.618, 12.0, 9.228], [4.956, 12.293, 6.095], [8.403, 14.401, 0.122], [6.8, 3.341, 2.356], [10.915, 5.855, 5.223], [13.437, 8.613, 5.425], [8.732, 10.334, 10.878], [3.405, 0.693, 2.384], [0.523, 4.73, 2.346], [0.051, 6.853, 13.572], [4.515, 6.468, 6.686], [1.645, 10.932, 0.4], [11.498, 0.689, 12.334], [5.15, 6.654, 2.369], [3.355, 12.152, 9.398], [12.307, 10.161, 6.857], [1.923, 10.268, 4.515], [10.355, 7.493, 12.66], [1.617, 5.415, 4.292], [10.388, 13.123, 12.037], [1.117, 1.132, 7.445], [13.575, 13.383, 0.206], [2.66, 8.346, 9.73], [0.893, 1.806, 12.863]], "Te": [[5.31, 11.662, 11.854], [6.285, 2.281, 4.753], [12.939, 0.428, 3.763], [1.884, 6.193, 0.638], [11.413, 9.852, 2.444]]}}, "notes_on_the_results": {"why_null": "Values of youngs_modulus_gpa, bulk_modulus_gpa and shear_modulus_gpa that aren't known to be sound are left out."}, "run_times": ["melt and quench on a learned NEP in LAMMPS, and an anneal on PET-MAD-S 1.6, of which only 4 hot melts are used here, 6 runs (100 atoms): 827 to 1,364 s each on 4 vCPUs (AMD EPYC, Intel Xeon).", "r²SCAN+rVV10 dynamics in the DFT code, for one of a quench's four stages, 16 runs (100 atoms): 258 to 450 s each on one H100.", "r²SCAN+rVV10 relaxation, 4 runs (100 atoms): 101 to 176 s each on 8 vCPUs (AMD EPYC).", "r²SCAN optical spectrum and HSE06 levels in the DFT code, 4 runs (100 atoms): 99 to 304 s each on 16 vCPUs (AMD EPYC, Intel Xeon).", "r²SCAN+rVV10 elastic constants in the DFT code, with the ions' moves proposed by the learned potential PET-MAD-S 1.6, 4 runs (100 atoms): 362 to 584 s each on 16 vCPUs (AMD EPYC, Intel Xeon).", "r²SCAN response to a field in the DFT code, 4 runs (100 atoms): 19 to 26 s each on one H100.", "r²SCAN+rVV10 force constants in the DFT code, along moves proposed by the learned potential PET-MAD-S 1.6, 4 runs (100 atoms): 187 to 525 s each on 16 vCPUs (AMD EPYC, Intel Xeon)."]}